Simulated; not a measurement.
{"formula": "BiAlSe2", "space_group": "C2/c", "property": "orbital make-up of the electronic states", "method": {"name": "r²SCAN+rVV10, with Löwdin's projections of the states", "program": "our DFT code", "known_error": "In our tests on 61 crystals, our DFT code and VASP agreed within 0.05 eV on a centre and 1 point on a share nine times in ten, but another choice of orbitals often changes a share by 10 to 60% of itself, and typically moves a centre by 0.1 eV, or by 0.3 for an early metal's d and 0.7 for a metal's p."}, "notes": ["Our DFT code projects the states on free atoms' orbitals, made orthogonal by Löwdin's method, and our own script averages over energy, so counts and shares are approximate.", "A shell's centre is the mean energy of the middle 80% of its filled states, over all its element's atoms, and its marks are the means around their 10% and 90% points. Its count includes its share of the bonds, so a formally empty shell has one too.", "Energies are from the Fermi level, and states are counted down to −17 eV. A shell may have gaps between its marks, so its centre is a mean and needn't be a level. Weight in a distant band can pull a mark far out, and the centre too.", "Densities of states are of both spins, and are converged to about 5%, except beside narrow peaks and in dips. Those at the Fermi level are averaged over about 0.1 eV, so beside a steep edge they take in its tail.", "The rest of the states lies in shells that aren't named, such as most elements' outer s, or in no orbital, as between the atoms.", "These states are calculated without spin–orbit coupling, which would split Bi 6p and Se 4p."], "values": {"filled_shells": {"Bi 6s": {"electrons_per_atom": 1.9, "centre_eV": -10.82, "lower_mark_eV": -12.6, "upper_mark_eV": -6.5}, "Bi 6p": {"electrons_per_atom": 2.8, "centre_eV": -2.76, "lower_mark_eV": -7.1, "upper_mark_eV": -0.7}, "Al 3p": {"electrons_per_atom": 1.8, "centre_eV": null, "lower_mark_eV": null, "upper_mark_eV": -2.2}, "Se 4p": {"electrons_per_atom": 4.6, "centre_eV": -3.13, "lower_mark_eV": -6.0, "upper_mark_eV": -1.2}}, "states_at_the_fermi_level_per_eV_per_atom": 0.11, "mean_states_per_eV_per_atom_in_ranges_from_the_fermi_level": {"−1.5 to 0 eV": 0.45, "−0.3 to 0 eV": 0.13, "0 to 0.3 eV": 0.11, "0 to 1.5 eV": 0.14}, "shares_at_the_fermi_level_percent": {"Bi 6p": 83, "Se 4p": 7, "Bi 6s": 5, "Al 3p": 1, "the rest": 4}, "states_at_the_fermi_level_per_eV_per_atom_of_its_element": {"Bi 6s": 0.021, "Bi 6p": 0.37, "Al 3p": 0.006, "Se 4p": 0.017}}, "structure": {"cell": {"a": 17.278, "b": 3.649, "c": 6.361, "beta": 97.2}, "sites": [["Bi", "4e", 0, 0.1867, 0.25], ["Al", "4c", 0.25, 0.25, 0], ["Se", "8f", 0.1686, 0.2435, 0.3051]], "relaxed_in": "r²SCAN+rVV10", "starting_structure": "a calculated one from the Alexandria database"}, "ground_state": {"method": "r²SCAN+rVV10", "program": "our DFT code", "energy_above_hull_meV_per_atom": 65, "magnetic_order": "none"}, "notes_on_the_results": {"notes": ["Part of Al 3p lies far down, among the s bands, which pull its lower mark down to −13.9 eV, and can pull its centre too, which comes out at −6.93 eV, so neither is given as a value.", "Within 1.5 eV of the Fermi level the density of states, per eV and atom and averaged over about 0.1 eV, is highest (0.97) at −1.30 eV. Within 1.5 eV of the Fermi level it is lowest (0.11) at +0.35 eV."]}, "run_times": {"this_property": ["Our DFT code, r²SCAN+rVV10 single point with density of states (8 atoms, 600 k-points, 3,564-point k-mesh for the density of states): 35 s on 16 vCPUs (AMD EPYC)."]}}